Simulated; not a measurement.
{"formula": "Ba5Nb2O10", "space_group": "Cmc2_1", "property": "effective masses", "method": {"name": "r²SCAN without spin–orbit coupling or phonons, as the bare bands' conductivity masses, averaged over each edge's carriers at 300 K", "program": "The DFT code and BoltzTraP2 26.3.1", "known_error": "We have no test on bands as narrow as its holes', whose masses depend strongly on the functional, and whose real carriers often hop as small polarons, while in our tests the electrons' masses of 12 semiconductors were 8% off HSE06's."}, "notes": ["A carrier's mass is the harmonic mean over directions.", "The distance to the next band is the least at one k-point, among the states within 0.1 eV of the edge.", "A density-of-states mass gives the effective density of states at 300 K, and can lie under the conductivity mass where a band isn't parabolic.", "Values are capped at 50 mₑ. A heavier mass is only rough, and the interpolation's noise can make it far too light.", "Coordinates of k are in the reciprocal axes of the conventional cell.", "The remaining notes are on the crystal's structure and ground state.", "In a wide-gap oxide of Ti, V, Nb, Ta, Mo or W, the gap in r²SCAN is typically 0 to 15% below the measured edge of absorption, by our tests."], "caution": "Some of these results are doubtful; see the notes after them.", "structure": {"cell": {"a": 6.045, "b": 10.602, "c": 18.196}, "sites": [["Ba", "4a", 0, -0.0048, 0], ["Ba", "4a", 0, 0.0039, 0.2698], ["Ba", "4a", 0, 0.3111, 0.6572], ["Ba", "4a", 0, 0.3244, 0.8837], ["Ba", "4a", 0, 0.3476, 0.1123], ["Nb", "4a", 0, 0.3408, 0.4664], ["Nb", "4a", 0, 0.3357, 0.3053], ["O", "4a", 0, 0.071, 0.6358], ["O", "4a", 0, 0.1931, 0.397], ["O", "4a", 0, 0.477, 0.2432], ["O", "4a", 0, 0.5127, 0.503], ["O", "8b", 0.2218, 0.4071, 0.3807], ["O", "8b", 0.2289, 0.2373, 0.2602], ["O", "8b", 0.2398, 0.2848, 0.5247]], "relaxed_in": "r²SCAN", "starting_structure": "a calculated one from the Materials Project"}, "values": {"electron_mass_mₑ": 1.2, "electron_masses_by_direction_mₑ": {"along c": 0.94, "along a": 1.0, "along b": 2.2}, "electron_density_of_states_mass_mₑ": 1.2, "effective_density_of_conduction_states_at_300_K_per_cm3": 3.2e+19, "conduction_bottom_at": "Γ", "distance_to_the_next_conduction_band_eV": 0.05, "hole_mass_mₑ": 23, "hole_masses_by_direction_mₑ": {"along c": 9.6, "along a": "over 50", "along b": "over 50"}, "hole_density_of_states_mass_mₑ": 18, "effective_density_of_valence_states_at_300_K_per_cm3": 2e+21, "valence_top_at": "near k = (0.22, 1, 0)", "distance_to_the_next_valence_band_eV": 0.0}, "ground_state": {"method": "r²SCAN", "program": "dft", "energy_above_hull_meV_per_atom": 17, "magnetic_order": "none"}, "notes_on_the_results": {"notes": ["Holes, whose edge lies at a point near k = (0.22, 1, 0): 9.57 mₑ along c, 68 along a and 91 along b, with a harmonic mean of 23.1. Their density-of-states mass, with all bands and valleys, is 18.2 mₑ. At the edge's own wavevector, the next band lies 0.06 eV lower. Among the states within 0.1 eV of the edge, that vertical distance falls to zero.", "HSE06 puts the valence top near k = (0.21, 0.73, 0), so the holes' masses may differ from these.", "The interpolation failed our checks on a uniform k-mesh of 96 points, so these masses are from one of 240, with any finer points near the band edges."]}, "run_times": {"this_property": ["r²SCAN single point with band energies, 12 runs (34 atoms, 24 k-points): from 24 s (bands at 28 k-points) to 6.7 min (bands at 573 k-points) on 16 vCPUs (AMD EPYC), summing to 32 min.", "r²SCAN single point with band energies, 2 runs (34 atoms, 24 k-points, bands at 1 k-point): 35 to 40 s each on 4 vCPUs (AMD EPYC).", "BoltzTraP2, band interpolation and Boltzmann transport (34 atoms, 11 bands, 455 irreducible k-points): 10 s on 4 vCPUs (Intel Xeon).", "BoltzTraP2, band interpolation and Boltzmann transport (34 atoms, 11 bands, 1,295 irreducible k-points): 31 s on 32 vCPUs (AMD EPYC).", "Together these used 9.0 vCPU-hours."]}}